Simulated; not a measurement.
{"material": "amorphous B₀.₉Ga₀.₁O₁.₅ on GaN", "family": "amorphous insulators on GaN and silicon carbide", "design": {"channel": "GaN", "host": "B", "guest": "Ga", "share": 0.1, "nitrogen": 0}, "what": "one periodic stack of amorphous B₀.₉Ga₀.₁O₁.₅ and GaN(0001), with two interfaces", "formula": "Ga125B49H18N120O90", "method": "Quenched from the melt with the learned potential PET-MAD, and partly relaxed in r²SCAN with the channel's inner planes held. The barriers use this stack's line-up, HSE06 edges for the channel, and dielectric-dependent PBE0 edges for the vibrating glass. The channel is two mirrored halves, whose backs are capped with hydrogen and face each other across a gap.", "check_against_measurements": {"summary": "Barriers for holes were compared with 18 photoemission values from three groups, mostly of simple oxides on GaN. A change of insulator within one group's values was 0.63 eV off, against 1.03 eV for predicting no change, but among the metal oxides alone it was hardly better than predicting no change. Barriers for electrons failed the same check (1.6 eV off, no better than no change), and oxynitrides, the interface's own dipole and the other properties are unchecked.", "properties": {"barrier for holes": {"bar": "missed, with an error in a change of 0.63 eV, where 0.5 was allowed and predicting no change gives 1.03", "least_change_taken_as_resolved": "0.65 eV"}}, "failed": {"barrier for electrons": "an error in a change of 1.63 eV, against a bar of 0.50 and 1.60 for predicting no change"}}, "known_limit": "Against 12 measured cases on GaN and SiC, ten of this method's conduction edges were within about 0.8 eV, as often high as low. MgO's was about 3 eV too low, and that of an oxide of Al and Ti 1.5 eV too high. So a change in the barrier for electrons between insulators was no better than predicting none.", "caveats": ["By our own rule, a cell is partly crystallised if its cations' strongest Bragg peak is over half a perfect crystal's. Glassy ones have 0.15 to 0.4 of it, and some lie between.", "The hybrid's gaps of these glasses can miss those of real films by about 2 eV either way. Silica's is 9.9 eV against a measured 8.9 (Afanas'ev and Stesmans, 2000), and MgO's barriers on GaN are 2.3 eV for holes and 0.1 for electrons, against a measured 1.2 and 2.8 (Supardan and colleagues, 2019)."], "quench_ps": 13.8, "partly_crystallised": false, "strongest_bragg_peak_of_the_cations": 0.157, "barriers_ev": {"electrons": 3.871, "holes": 2.431}, "r2scan_gap_at_one_k_point_ev": 2.146, "largest_force_left_ev_angstrom": 0.083, "structure_from_learned_potential": {"lattice_angstrom": [[9.567, 5.524, 0.0], [-9.567, 5.524, 0.0], [0.0, 0.0, 47.713]], "sites_fractional": [["Ga", 0.9972, 0.5061, 0.5894], ["Ga", 0.1691, 0.8328, 0.5885], ["Ga", 0.0006, 0.0059, 0.5878], ["Ga", 0.1674, 0.3305, 0.5863], ["Ga", 0.3206, 0.6502, 0.5885], ["Ga", 0.3402, 0.1653, 0.5873], ["Ga", 0.5005, 0.4989, 0.587], ["Ga", 0.6643, 0.8315, 0.5842], ["Ga", 0.5007, 0.9918, 0.5881], ["Ga", 0.6656, 0.3285, 0.5848], ["Ga", 0.8322, 0.6725, 0.5898], ["Ga", 0.8319, 0.1709, 0.5888], ["N", 0.1645, 0.6655, 0.5742], ["N", 0.3378, 0.9983, 0.5747], ["N", 0.1726, 0.1662, 0.5743], ["N", 0.3329, 0.4941, 0.5735], ["N", 0.4899, 0.8202, 0.5746], ["N", 0.5023, 0.3345, 0.5735], ["N", 0.6658, 0.6655, 0.5735], ["N", 0.8312, 0.0031, 0.5745], ["N", 0.6636, 0.1606, 0.5734], ["N", 0.8285, 0.502, 0.5749], ["N", 0.0014, 0.8369, 0.576], ["N", 0.001, 0.3374, 0.5758], ["Ga", 0.1665, 0.6666, 0.5338], ["Ga", 0.3341, 0.9996, 0.5338], ["Ga", 0.1679, 0.1667, 0.5335], ["Ga", 0.3337, 0.4998, 0.5332], ["Ga", 0.4975, 0.8312, 0.5336], ["Ga", 0.5, 0.3337, 0.533], ["Ga", 0.6668, 0.6657, 0.5332], ["Ga", 0.8337, 0.0013, 0.5335], ["Ga", 0.6661, 0.1651, 0.5331], ["Ga", 0.8333, 0.5011, 0.5339], ["Ga", 0.0003, 0.8336, 0.5344], ["Ga", 0.9999, 0.3345, 0.5342], ["N", 0.0, 0.5, 0.5202], ["N", 0.1667, 0.8333, 0.5202], ["N", 0.0, 0.0, 0.5202], ["N", 0.1667, 0.3333, 0.5202], ["N", 0.3333, 0.6667, 0.5202], ["N", 0.3333, 0.1667, 0.5202], ["N", 0.5, 0.5, 0.5202], ["N", 0.6667, 0.8333, 0.5202], ["N", 0.5, 0.0, 0.5202], ["N", 0.6667, 0.3333, 0.5202], ["N", 0.8333, 0.6667, 0.5202], ["N", 0.8333, 0.1667, 0.5202], ["Ga", 0.0, 0.5, 0.4792], ["Ga", 0.1667, 0.8333, 0.4792], ["Ga", 0.0, 0.0, 0.4792], ["Ga", 0.1667, 0.3333, 0.4792], ["Ga", 0.3333, 0.6667, 0.4792], ["Ga", 0.3333, 0.1667, 0.4792], ["Ga", 0.5, 0.5, 0.4792], ["Ga", 0.6667, 0.8333, 0.4792], ["Ga", 0.5, 0.0, 0.4792], ["Ga", 0.6667, 0.3333, 0.4792], ["Ga", 0.8333, 0.6667, 0.4792], ["Ga", 0.8333, 0.1667, 0.4792], ["N", 0.1667, 0.6667, 0.4658], ["N", 0.3333, 1.0, 0.4658], ["N", 0.1667, 0.1667, 0.4658], ["N", 0.3333, 0.5, 0.4658], ["N", 0.5, 0.8333, 0.4658], ["N", 0.5, 0.3333, 0.4658], ["N", 0.6667, 0.6667, 0.4658], ["N", 0.8333, 1.0, 0.4658], ["N", 0.6667, 0.1667, 0.4658], ["N", 0.8333, 0.5, 0.4658], ["N", 0.0, 0.8333, 0.4658], ["N", 1.0, 0.3333, 0.4658], ["Ga", 0.1667, 0.6667, 0.4248], ["Ga", 0.3333, 1.0, 0.4248], ["Ga", 0.1667, 0.1667, 0.4248], ["Ga", 0.3333, 0.5, 0.4248], ["Ga", 0.5, 0.8333, 0.4248], ["Ga", 0.5, 0.3333, 0.4248], ["Ga", 0.6667, 0.6667, 0.4248], ["Ga", 0.8333, 1.0, 0.4248], ["Ga", 0.6667, 0.1667, 0.4248], ["Ga", 0.8333, 0.5, 0.4248], ["Ga", 0.0, 0.8333, 0.4248], ["Ga", 1.0, 0.3333, 0.4248], ["N", 0.0, 0.5, 0.4113], ["N", 0.1667, 0.8333, 0.4113], ["N", 0.0, 0.0, 0.4113], ["N", 0.1667, 0.3333, 0.4113], ["N", 0.3333, 0.6667, 0.4113], ["N", 0.3333, 0.1667, 0.4113], ["N", 0.5, 0.5, 0.4113], ["N", 0.6667, 0.8333, 0.4113], ["N", 0.5, 0.0, 0.4113], ["N", 0.6667, 0.3333, 0.4113], ["N", 0.8333, 0.6667, 0.4113], ["N", 0.8333, 0.1667, 0.4113], ["Ga", 0.0, 0.5, 0.3703], ["Ga", 0.1667, 0.8333, 0.3703], ["Ga", 0.0, 0.0, 0.3703], ["Ga", 0.1667, 0.3333, 0.3703], ["Ga", 0.3333, 0.6667, 0.3703], ["Ga", 0.3333, 0.1667, 0.3703], ["Ga", 0.5, 0.5, 0.3703], ["Ga", 0.6667, 0.8333, 0.3703], ["Ga", 0.5, 0.0, 0.3703], ["Ga", 0.6667, 0.3333, 0.3703], ["Ga", 0.8333, 0.6667, 0.3703], ["Ga", 0.8333, 0.1667, 0.3703], ["N", 0.1667, 0.6667, 0.3569], ["N", 0.3333, 1.0, 0.3569], ["N", 0.1667, 0.1667, 0.3569], ["N", 0.3333, 0.5, 0.3569], ["N", 0.5, 0.8333, 0.3569], ["N", 0.5, 0.3333, 0.3569], ["N", 0.6667, 0.6667, 0.3569], ["N", 0.8333, 1.0, 0.3569], ["N", 0.6667, 0.1667, 0.3569], ["N", 0.8333, 0.5, 0.3569], ["N", 0.0, 0.8333, 0.3569], ["N", 1.0, 0.3333, 0.3569], ["H", 0.3333, 1.0, 0.3355], ["H", 0.1667, 0.1667, 0.3355], ["H", 0.3333, 0.5, 0.3355], ["H", 0.5, 0.8333, 0.3355], ["H", 0.6667, 0.6667, 0.3355], ["H", 0.6667, 0.1667, 0.3355], ["H", 0.8333, 0.5, 0.3355], ["H", 0.0, 0.8333, 0.3355], ["H", 1.0, 0.3333, 0.3355], ["Ga", 0.0005, 0.4948, 0.9986], ["Ga", 0.1678, 0.8313, 0.0064], ["Ga", 0.9958, 0.9985, 0.0002], ["Ga", 0.1629, 0.3283, 0.9991], ["Ga", 0.3348, 0.6632, 0.0015], ["Ga", 0.3328, 0.1648, 0.9981], ["Ga", 0.5013, 0.4986, 0.0011], ["Ga", 0.6621, 0.8311, 0.001], ["Ga", 0.5091, 0.0028, 0.0028], ["Ga", 0.6748, 0.3317, 0.0006], ["Ga", 0.8288, 0.6615, 0.9993], ["Ga", 0.8314, 0.1611, 0.9979], ["N", 0.1684, 0.6651, 0.0139], ["N", 0.3364, 0.0, 0.0127], ["N", 0.1668, 0.1645, 0.0127], ["N", 0.3339, 0.4958, 0.0139], ["N", 0.4953, 0.8283, 0.015], ["N", 0.5026, 0.3306, 0.012], ["N", 0.6665, 0.6669, 0.0139], ["N", 0.8276, 0.9939, 0.0142], ["N", 0.6729, 0.1686, 0.0155], ["N", 0.8396, 0.5021, 0.0134], ["N", 0.9986, 0.8298, 0.0124], ["N", 0.9976, 0.3292, 0.0133], ["Ga", 0.1665, 0.6645, 0.0552], ["Ga", 0.3353, 0.0019, 0.0549], ["Ga", 0.1668, 0.1672, 0.0538], ["Ga", 0.3332, 0.4988, 0.0545], ["Ga", 0.4996, 0.8323, 0.0552], ["Ga", 0.5008, 0.3329, 0.0538], ["Ga", 0.6668, 0.6672, 0.0546], ["Ga", 0.8321, 0.0001, 0.0544], ["Ga", 0.6693, 0.1679, 0.0551], ["Ga", 0.8348, 0.5002, 0.0541], ["Ga", 0.9978, 0.8328, 0.0546], ["Ga", 0.999, 0.3322, 0.0537], ["N", 0.0, 0.5, 0.0678], ["N", 0.1667, 0.8333, 0.0678], ["N", 0.0, 0.0, 0.0678], ["N", 0.1667, 0.3333, 0.0678], ["N", 0.3333, 0.6667, 0.0678], ["N", 0.3333, 0.1667, 0.0678], ["N", 0.5, 0.5, 0.0678], ["N", 0.6667, 0.8333, 0.0678], ["N", 0.5, 0.0, 0.0678], ["N", 0.6667, 0.3333, 0.0678], ["N", 0.8333, 0.6667, 0.0678], ["N", 0.8333, 0.1667, 0.0678], ["Ga", 0.0, 0.5, 0.1089], ["Ga", 0.1667, 0.8333, 0.1089], ["Ga", 0.0, 0.0, 0.1089], ["Ga", 0.1667, 0.3333, 0.1089], ["Ga", 0.3333, 0.6667, 0.1089], ["Ga", 0.3333, 0.1667, 0.1089], ["Ga", 0.5, 0.5, 0.1089], ["Ga", 0.6667, 0.8333, 0.1089], ["Ga", 0.5, 0.0, 0.1089], ["Ga", 0.6667, 0.3333, 0.1089], ["Ga", 0.8333, 0.6667, 0.1089], ["Ga", 0.8333, 0.1667, 0.1089], ["N", 0.1667, 0.6667, 0.1223], ["N", 0.3333, 1.0, 0.1223], ["N", 0.1667, 0.1667, 0.1223], ["N", 0.3333, 0.5, 0.1223], ["N", 0.5, 0.8333, 0.1223], ["N", 0.5, 0.3333, 0.1223], ["N", 0.6667, 0.6667, 0.1223], ["N", 0.8333, 1.0, 0.1223], ["N", 0.6667, 0.1667, 0.1223], ["N", 0.8333, 0.5, 0.1223], ["N", 0.0, 0.8333, 0.1223], ["N", 1.0, 0.3333, 0.1223], ["Ga", 0.1667, 0.6667, 0.1633], ["Ga", 0.3333, 1.0, 0.1633], ["Ga", 0.1667, 0.1667, 0.1633], ["Ga", 0.3333, 0.5, 0.1633], ["Ga", 0.5, 0.8333, 0.1633], ["Ga", 0.5, 0.3333, 0.1633], ["Ga", 0.6667, 0.6667, 0.1633], ["Ga", 0.8333, 1.0, 0.1633], ["Ga", 0.6667, 0.1667, 0.1633], ["Ga", 0.8333, 0.5, 0.1633], ["Ga", 0.0, 0.8333, 0.1633], ["Ga", 1.0, 0.3333, 0.1633], ["N", 0.0, 0.5, 0.1767], ["N", 0.1667, 0.8333, 0.1767], ["N", 0.0, 0.0, 0.1767], ["N", 0.1667, 0.3333, 0.1767], ["N", 0.3333, 0.6667, 0.1767], ["N", 0.3333, 0.1667, 0.1767], ["N", 0.5, 0.5, 0.1767], ["N", 0.6667, 0.8333, 0.1767], ["N", 0.5, 0.0, 0.1767], ["N", 0.6667, 0.3333, 0.1767], ["N", 0.8333, 0.6667, 0.1767], ["N", 0.8333, 0.1667, 0.1767], ["Ga", 0.0, 0.5, 0.2177], ["Ga", 0.1667, 0.8333, 0.2177], ["Ga", 0.0, 0.0, 0.2177], ["Ga", 0.1667, 0.3333, 0.2177], ["Ga", 0.3333, 0.6667, 0.2177], ["Ga", 0.3333, 0.1667, 0.2177], ["Ga", 0.5, 0.5, 0.2177], ["Ga", 0.6667, 0.8333, 0.2177], ["Ga", 0.5, 0.0, 0.2177], ["Ga", 0.6667, 0.3333, 0.2177], ["Ga", 0.8333, 0.6667, 0.2177], ["Ga", 0.8333, 0.1667, 0.2177], ["N", 0.1667, 0.6667, 0.2312], ["N", 0.3333, 1.0, 0.2312], ["N", 0.1667, 0.1667, 0.2312], ["N", 0.3333, 0.5, 0.2312], ["N", 0.5, 0.8333, 0.2312], ["N", 0.5, 0.3333, 0.2312], ["N", 0.6667, 0.6667, 0.2312], ["N", 0.8333, 1.0, 0.2312], ["N", 0.6667, 0.1667, 0.2312], ["N", 0.8333, 0.5, 0.2312], ["N", 0.0, 0.8333, 0.2312], ["N", 1.0, 0.3333, 0.2312], ["H", 0.3333, 1.0, 0.2525], ["H", 0.1667, 0.1667, 0.2525], ["H", 0.3333, 0.5, 0.2525], ["H", 0.5, 0.8333, 0.2525], ["H", 0.6667, 0.6667, 0.2525], ["H", 0.6667, 0.1667, 0.2525], ["H", 0.8333, 0.5, 0.2525], ["H", 0.0, 0.8333, 0.2525], ["H", 1.0, 0.3333, 0.2525], ["B", 0.3142, 0.9164, 0.8716], ["O", 0.3614, 0.886, 0.7212], ["O", 0.3613, 0.1136, 0.7789], ["O", 0.0907, 0.4434, 0.8683], ["O", 0.9488, 0.4824, 0.6699], ["B", 0.0487, 0.7273, 0.8724], ["O", 0.0188, 0.9593, 0.6968], ["O", 0.0442, 0.7231, 0.6623], ["O", 0.7166, 0.0214, 0.8409], ["O", 0.6996, 0.7483, 0.6668], ["Ga", 0.7598, 0.8653, 0.8451], ["B", 0.8754, 0.1699, 0.7053], ["B", 0.71, 0.1653, 0.7632], ["O", 0.9955, 0.3279, 0.8064], ["O", 0.91, 0.502, 0.7293], ["O", 0.3867, 0.1954, 0.6246], ["O", 0.6348, 0.2787, 0.6244], ["O", 0.0725, 0.5218, 0.963], ["B", 0.6061, 0.7179, 0.8927], ["O", 0.7133, 0.4301, 0.7601], ["B", 0.4218, 0.9455, 0.9195], ["O", 0.0862, 0.2106, 0.8343], ["O", 0.1912, 0.8008, 0.8761], ["O", 0.9037, 0.0403, 0.9212], ["O", 0.1151, 0.1612, 0.6662], ["O", 0.6861, 0.2044, 0.6659], ["O", 0.4261, 0.4993, 0.6713], ["B", 0.9172, 0.0559, 0.9502], ["O", 0.541, 0.9683, 0.6251], ["O", 0.8129, 0.7347, 0.6251], ["B", 0.4869, 0.4627, 0.6507], ["B", 0.9401, 0.9819, 0.716], ["O", 0.9876, 0.5865, 0.8695], ["O", 0.5698, 0.1312, 0.7607], ["B", 0.0872, 0.4647, 0.8013], ["O", 0.5606, 0.8586, 0.6663], ["Ga", 0.1104, 0.294, 0.8674], ["O", 0.5938, 0.1391, 0.8539], ["O", 0.3175, 0.1569, 0.9604], ["O", 0.6012, 0.8101, 0.9621], ["O", 0.4878, 0.6186, 0.9059], ["B", 0.7294, 0.7678, 0.6388], ["O", 0.1832, 0.3789, 0.962], ["O", 0.0681, 0.7953, 0.8188], ["O", 0.7813, 0.6131, 0.9625], ["B", 0.1938, 0.4578, 0.6398], ["B", 0.482, 0.0675, 0.8365], ["Ga", 0.6371, 0.9719, 0.8041], ["B", 0.6505, 0.5053, 0.7531], ["O", 0.5178, 0.1021, 0.6998], ["O", 0.4721, 0.8067, 0.8046], ["O", 0.9716, 0.5669, 0.6233], ["B", 0.1819, 0.5, 0.9601], ["O", 0.4155, 0.9613, 0.8915], ["B", 0.6559, 0.5208, 0.952], ["O", 0.6173, 0.7266, 0.8647], ["O", 0.885, 0.9502, 0.8767], ["B", 0.4464, 0.5499, 0.698], ["O", 0.7307, 0.0986, 0.705], ["O", 0.5897, 0.0173, 0.9688], ["B", 0.8497, 0.7486, 0.7386], ["O", 0.5101, 0.4405, 0.7574], ["B", 0.4049, 0.4605, 0.7478], ["O", 0.9692, 0.9808, 0.9629], ["B", 0.0225, 0.8863, 0.8139], ["Ga", 0.4784, 0.639, 0.9424], ["O", 0.4694, 0.5891, 0.8025], ["B", 0.0037, 0.6399, 0.7317], ["Ga", 0.1354, 0.7339, 0.792], ["O", 0.9048, 0.3993, 0.9001], ["O", 0.9521, 0.3006, 0.6951], ["O", 0.229, 0.5177, 0.8068], ["O", 0.0033, 0.0789, 0.6226], ["B", 0.9928, 0.5919, 0.6511], ["O", 0.1648, 0.3239, 0.6274], ["B", 0.4118, 0.0258, 0.7178], ["B", 0.1951, 0.1276, 0.8929], ["O", 0.9524, 0.9116, 0.8351], ["O", 0.8819, 0.1442, 0.9624], ["O", 0.0393, 0.5488, 0.7922], ["B", 0.5839, 0.8919, 0.6386], ["B", 0.5111, 0.276, 0.6362], ["O", 0.5322, 0.5228, 0.9614], ["B", 0.8335, 0.9315, 0.9041], ["O", 0.2675, 0.0972, 0.9121], ["O", 0.1781, 0.1168, 0.7547], ["B", 0.0897, 0.0792, 0.7773], ["O", 0.2039, 0.8471, 0.6254], ["B", 0.9981, 0.4762, 0.8791], ["O", 0.7465, 0.0839, 0.7773], ["B", 0.0425, 0.2339, 0.8095], ["B", 0.7185, 0.2304, 0.6388], ["B", 0.2944, 0.1039, 0.7537], ["O", 0.7865, 0.1726, 0.8807], ["O", 0.8196, 0.2208, 0.6253], ["O", 0.518, 0.0807, 0.8081], ["O", 0.2624, 0.8338, 0.7663], ["B", 0.0118, 0.4085, 0.677], ["O", 0.364, 0.9897, 0.9395], ["B", 0.13, 0.8447, 0.6481], ["B", 0.0929, 0.1828, 0.6393], ["O", 0.6836, 0.812, 0.8091], ["B", 0.3353, 0.5216, 0.792], ["O", 0.5348, 0.3712, 0.6565], ["O", 0.4962, 0.8809, 0.9279], ["O", 0.1948, 0.2508, 0.8938], ["O", 0.7179, 0.6392, 0.7432], ["B", 0.6447, 0.1314, 0.6903], ["O", 0.6343, 0.4165, 0.9338], ["O", 0.5001, 0.5189, 0.6249], ["O", 0.3833, 0.4645, 0.7199], ["O", 0.9384, 0.1035, 0.7169], ["O", 0.969, 0.7388, 0.7397], ["O", 0.1415, 0.6829, 0.7277], ["O", 0.141, 0.4452, 0.6658], ["B", 0.6992, 0.1112, 0.8588], ["O", 0.6836, 0.2399, 0.9178], ["O", 0.3101, 0.4621, 0.766], ["O", 0.5266, 0.6924, 0.7016], ["B", 0.4793, 0.1072, 0.7819], ["O", 0.3511, 0.979, 0.8451], ["O", 0.3404, 0.0878, 0.7285], ["O", 0.2553, 0.573, 0.6241], ["O", 0.8097, 0.2857, 0.751], ["B", 0.6851, 0.3268, 0.9391], ["B", 0.5372, 0.7294, 0.8064], ["O", 0.1332, 0.0333, 0.8715], ["O", 0.7139, 0.8122, 0.9107], ["O", 0.3202, 0.6266, 0.9609], ["B", 0.0923, 0.029, 0.6737], ["B", 0.2535, 0.8003, 0.7386], ["O", 0.047, 0.1678, 0.7858], ["B", 0.7901, 0.2709, 0.8999], ["O", 0.7244, 0.3144, 0.9651], ["O", 0.8598, 0.8752, 0.734], ["B", 0.8108, 0.4081, 0.7469], ["B", 0.5648, 0.9091, 0.9529], ["O", 0.046, 0.9493, 0.7884], ["O", 0.968, 0.7868, 0.8749], ["B", 0.9987, 0.9224, 0.8663], ["B", 0.3149, 0.085, 0.9375], ["O", 0.6632, 0.837, 0.6246], ["B", 0.5962, 0.7681, 0.6786], ["O", 0.1476, 0.971, 0.6569]]}, "structure_after_r2scan": {"lattice_angstrom": [[9.567, 5.524, 0.0], [-9.567, 5.524, 0.0], [0.0, 0.0, 47.713]], "sites_fractional": [["Ga", 0.9974, 0.5074, 0.5893], ["Ga", 0.1681, 0.8335, 0.5891], ["Ga", 0.0018, 0.006, 0.5883], ["Ga", 0.1682, 0.331, 0.5864], ["Ga", 0.3211, 0.6502, 0.5883], ["Ga", 0.3401, 0.1649, 0.5877], ["Ga", 0.5022, 0.5003, 0.5865], ["Ga", 0.666, 0.8322, 0.5845], ["Ga", 0.5014, 0.9923, 0.588], ["Ga", 0.665, 0.3281, 0.5851], ["Ga", 0.8353, 0.673, 0.5902], ["Ga", 0.833, 0.1736, 0.588], ["N", 0.1661, 0.6677, 0.5744], ["N", 0.3385, 0.9986, 0.5747], ["N", 0.173, 0.1668, 0.5744], ["N", 0.3335, 0.4944, 0.5734], ["N", 0.4914, 0.8205, 0.5748], ["N", 0.5023, 0.3344, 0.5735], ["N", 0.6682, 0.6671, 0.5736], ["N", 0.8331, 0.0049, 0.5748], ["N", 0.6633, 0.1612, 0.5732], ["N", 0.8278, 0.5009, 0.5749], ["N", 0.0019, 0.8376, 0.5757], ["N", 0.0033, 0.3397, 0.5755], ["Ga", 0.1668, 0.6672, 0.5339], ["Ga", 0.3342, 0.9997, 0.534], ["Ga", 0.168, 0.1667, 0.5336], ["Ga", 0.3336, 0.4998, 0.5332], ["Ga", 0.4976, 0.8312, 0.5337], ["Ga", 0.5, 0.3336, 0.5331], ["Ga", 0.6674, 0.6661, 0.5333], ["Ga", 0.8341, 0.0016, 0.5336], ["Ga", 0.6659, 0.1653, 0.533], ["Ga", 0.8329, 0.501, 0.5339], ["Ga", 0.0003, 0.8337, 0.5345], ["Ga", 0.0005, 0.3351, 0.5341], ["N", 0.0, 0.5, 0.5202], ["N", 0.1667, 0.8333, 0.5202], ["N", 0.0, 0.0, 0.5202], ["N", 0.1667, 0.3333, 0.5202], ["N", 0.3333, 0.6667, 0.5202], ["N", 0.3333, 0.1667, 0.5202], ["N", 0.5, 0.5, 0.5202], ["N", 0.6667, 0.8333, 0.5202], ["N", 0.5, 0.0, 0.5202], ["N", 0.6667, 0.3333, 0.5202], ["N", 0.8333, 0.6667, 0.5202], ["N", 0.8333, 0.1667, 0.5202], ["Ga", 0.0, 0.5, 0.4792], ["Ga", 0.1667, 0.8333, 0.4792], ["Ga", 0.0, 0.0, 0.4792], ["Ga", 0.1667, 0.3333, 0.4792], ["Ga", 0.3333, 0.6667, 0.4792], ["Ga", 0.3333, 0.1667, 0.4792], ["Ga", 0.5, 0.5, 0.4792], ["Ga", 0.6667, 0.8333, 0.4792], ["Ga", 0.5, 0.0, 0.4792], ["Ga", 0.6667, 0.3333, 0.4792], ["Ga", 0.8333, 0.6667, 0.4792], ["Ga", 0.8333, 0.1667, 0.4792], ["N", 0.1667, 0.6667, 0.4658], ["N", 0.3333, 1.0, 0.4658], ["N", 0.1667, 0.1667, 0.4658], ["N", 0.3333, 0.5, 0.4658], ["N", 0.5, 0.8333, 0.4658], ["N", 0.5, 0.3333, 0.4658], ["N", 0.6667, 0.6667, 0.4658], ["N", 0.8333, 1.0, 0.4658], ["N", 0.6667, 0.1667, 0.4658], ["N", 0.8333, 0.5, 0.4658], ["N", 0.0, 0.8333, 0.4658], ["N", 1.0, 0.3333, 0.4658], ["Ga", 0.1667, 0.6667, 0.4248], ["Ga", 0.3333, 1.0, 0.4248], ["Ga", 0.1667, 0.1667, 0.4248], ["Ga", 0.3333, 0.5, 0.4248], ["Ga", 0.5, 0.8333, 0.4248], ["Ga", 0.5, 0.3333, 0.4248], ["Ga", 0.6667, 0.6667, 0.4248], ["Ga", 0.8333, 1.0, 0.4248], ["Ga", 0.6667, 0.1667, 0.4248], ["Ga", 0.8333, 0.5, 0.4248], ["Ga", 0.0, 0.8333, 0.4248], ["Ga", 1.0, 0.3333, 0.4248], ["N", 0.0, 0.5, 0.4113], ["N", 0.1667, 0.8333, 0.4113], ["N", 0.0, 0.0, 0.4113], ["N", 0.1667, 0.3333, 0.4113], ["N", 0.3333, 0.6667, 0.4113], ["N", 0.3333, 0.1667, 0.4113], ["N", 0.5, 0.5, 0.4113], ["N", 0.6667, 0.8333, 0.4113], ["N", 0.5, 0.0, 0.4113], ["N", 0.6667, 0.3333, 0.4113], ["N", 0.8333, 0.6667, 0.4113], ["N", 0.8333, 0.1667, 0.4113], ["Ga", 0.0, 0.5, 0.3703], ["Ga", 0.1667, 0.8333, 0.3703], ["Ga", 0.0, 0.0, 0.3703], ["Ga", 0.1667, 0.3333, 0.3703], ["Ga", 0.3333, 0.6667, 0.3703], ["Ga", 0.3333, 0.1667, 0.3703], ["Ga", 0.5, 0.5, 0.3703], ["Ga", 0.6667, 0.8333, 0.3703], ["Ga", 0.5, 0.0, 0.3703], ["Ga", 0.6667, 0.3333, 0.3703], ["Ga", 0.8333, 0.6667, 0.3703], ["Ga", 0.8333, 0.1667, 0.3703], ["N", 0.1667, 0.6667, 0.3569], ["N", 0.3333, 1.0, 0.3569], ["N", 0.1667, 0.1667, 0.3569], ["N", 0.3333, 0.5, 0.3569], ["N", 0.5, 0.8333, 0.3569], ["N", 0.5, 0.3333, 0.3569], ["N", 0.6667, 0.6667, 0.3569], ["N", 0.8333, 1.0, 0.3569], ["N", 0.6667, 0.1667, 0.3569], ["N", 0.8333, 0.5, 0.3569], ["N", 0.0, 0.8333, 0.3569], ["N", 1.0, 0.3333, 0.3569], ["H", 0.3333, 1.0, 0.3355], ["H", 0.1667, 0.1667, 0.3355], ["H", 0.3333, 0.5, 0.3355], ["H", 0.5, 0.8333, 0.3355], ["H", 0.6667, 0.6667, 0.3355], ["H", 0.6667, 0.1667, 0.3355], ["H", 0.8333, 0.5, 0.3355], ["H", 0.0, 0.8333, 0.3355], ["H", 1.0, 0.3333, 0.3355], ["Ga", 0.9992, 0.4966, 0.9988], ["Ga", 0.1672, 0.8336, 0.0061], ["Ga", 0.9951, 0.0013, 0.0002], ["Ga", 0.1628, 0.3304, 0.9993], ["Ga", 0.3334, 0.6653, 0.0011], ["Ga", 0.3319, 0.1679, 0.9979], ["Ga", 0.5003, 0.5016, 0.0005], ["Ga", 0.6603, 0.8345, 0.0002], ["Ga", 0.5079, 0.0057, 0.0027], ["Ga", 0.6727, 0.3338, 0.0006], ["Ga", 0.8276, 0.6638, 0.9992], ["Ga", 0.8318, 0.165, 0.9989], ["N", 0.1678, 0.6674, 0.0139], ["N", 0.3353, 0.0028, 0.0127], ["N", 0.1662, 0.1667, 0.013], ["N", 0.3338, 0.4987, 0.0137], ["N", 0.4942, 0.8307, 0.0148], ["N", 0.5017, 0.3339, 0.0121], ["N", 0.6652, 0.6702, 0.0136], ["N", 0.8263, 0.9954, 0.0143], ["N", 0.6723, 0.1711, 0.0156], ["N", 0.8386, 0.5044, 0.0134], ["N", 0.9978, 0.832, 0.0123], ["N", 0.9984, 0.3323, 0.0138], ["Ga", 0.1666, 0.6649, 0.055], ["Ga", 0.3352, 0.0023, 0.0548], ["Ga", 0.1668, 0.1676, 0.0538], ["Ga", 0.3333, 0.4991, 0.0544], ["Ga", 0.4995, 0.8325, 0.055], ["Ga", 0.5006, 0.3335, 0.0537], ["Ga", 0.6665, 0.6677, 0.0543], ["Ga", 0.8316, 0.9998, 0.0544], ["Ga", 0.6692, 0.1682, 0.0552], ["Ga", 0.8347, 0.5005, 0.054], ["Ga", 0.9975, 0.833, 0.0545], ["Ga", 0.9994, 0.3327, 0.054], ["N", 0.0, 0.5, 0.0678], ["N", 0.1667, 0.8333, 0.0678], ["N", 0.0, 0.0, 0.0678], ["N", 0.1667, 0.3333, 0.0678], ["N", 0.3333, 0.6667, 0.0678], ["N", 0.3333, 0.1667, 0.0678], ["N", 0.5, 0.5, 0.0678], ["N", 0.6667, 0.8333, 0.0678], ["N", 0.5, 0.0, 0.0678], ["N", 0.6667, 0.3333, 0.0678], ["N", 0.8333, 0.6667, 0.0678], ["N", 0.8333, 0.1667, 0.0678], ["Ga", 0.0, 0.5, 0.1089], ["Ga", 0.1667, 0.8333, 0.1089], ["Ga", 0.0, 0.0, 0.1089], ["Ga", 0.1667, 0.3333, 0.1089], ["Ga", 0.3333, 0.6667, 0.1089], ["Ga", 0.3333, 0.1667, 0.1089], ["Ga", 0.5, 0.5, 0.1089], ["Ga", 0.6667, 0.8333, 0.1089], ["Ga", 0.5, 0.0, 0.1089], ["Ga", 0.6667, 0.3333, 0.1089], ["Ga", 0.8333, 0.6667, 0.1089], ["Ga", 0.8333, 0.1667, 0.1089], ["N", 0.1667, 0.6667, 0.1223], ["N", 0.3333, 1.0, 0.1223], ["N", 0.1667, 0.1667, 0.1223], ["N", 0.3333, 0.5, 0.1223], ["N", 0.5, 0.8333, 0.1223], ["N", 0.5, 0.3333, 0.1223], ["N", 0.6667, 0.6667, 0.1223], ["N", 0.8333, 1.0, 0.1223], ["N", 0.6667, 0.1667, 0.1223], ["N", 0.8333, 0.5, 0.1223], ["N", 0.0, 0.8333, 0.1223], ["N", 1.0, 0.3333, 0.1223], ["Ga", 0.1667, 0.6667, 0.1633], ["Ga", 0.3333, 1.0, 0.1633], ["Ga", 0.1667, 0.1667, 0.1633], ["Ga", 0.3333, 0.5, 0.1633], ["Ga", 0.5, 0.8333, 0.1633], ["Ga", 0.5, 0.3333, 0.1633], ["Ga", 0.6667, 0.6667, 0.1633], ["Ga", 0.8333, 1.0, 0.1633], ["Ga", 0.6667, 0.1667, 0.1633], ["Ga", 0.8333, 0.5, 0.1633], ["Ga", 0.0, 0.8333, 0.1633], ["Ga", 1.0, 0.3333, 0.1633], ["N", 0.0, 0.5, 0.1767], ["N", 0.1667, 0.8333, 0.1767], ["N", 0.0, 0.0, 0.1767], ["N", 0.1667, 0.3333, 0.1767], ["N", 0.3333, 0.6667, 0.1767], ["N", 0.3333, 0.1667, 0.1767], ["N", 0.5, 0.5, 0.1767], ["N", 0.6667, 0.8333, 0.1767], ["N", 0.5, 0.0, 0.1767], ["N", 0.6667, 0.3333, 0.1767], ["N", 0.8333, 0.6667, 0.1767], ["N", 0.8333, 0.1667, 0.1767], ["Ga", 0.0, 0.5, 0.2177], ["Ga", 0.1667, 0.8333, 0.2177], ["Ga", 0.0, 0.0, 0.2177], ["Ga", 0.1667, 0.3333, 0.2177], ["Ga", 0.3333, 0.6667, 0.2177], ["Ga", 0.3333, 0.1667, 0.2177], ["Ga", 0.5, 0.5, 0.2177], ["Ga", 0.6667, 0.8333, 0.2177], ["Ga", 0.5, 0.0, 0.2177], ["Ga", 0.6667, 0.3333, 0.2177], ["Ga", 0.8333, 0.6667, 0.2177], ["Ga", 0.8333, 0.1667, 0.2177], ["N", 0.1667, 0.6667, 0.2312], ["N", 0.3333, 1.0, 0.2312], ["N", 0.1667, 0.1667, 0.2312], ["N", 0.3333, 0.5, 0.2312], ["N", 0.5, 0.8333, 0.2312], ["N", 0.5, 0.3333, 0.2312], ["N", 0.6667, 0.6667, 0.2312], ["N", 0.8333, 1.0, 0.2312], ["N", 0.6667, 0.1667, 0.2312], ["N", 0.8333, 0.5, 0.2312], ["N", 0.0, 0.8333, 0.2312], ["N", 1.0, 0.3333, 0.2312], ["H", 0.3333, 1.0, 0.2525], ["H", 0.1667, 0.1667, 0.2525], ["H", 0.3333, 0.5, 0.2525], ["H", 0.5, 0.8333, 0.2525], ["H", 0.6667, 0.6667, 0.2525], ["H", 0.6667, 0.1667, 0.2525], ["H", 0.8333, 0.5, 0.2525], ["H", 0.0, 0.8333, 0.2525], ["H", 1.0, 0.3333, 0.2525], ["B", 0.3277, 0.9572, 0.8687], ["O", 0.3587, 0.9424, 0.7175], ["O", 0.3942, 0.1709, 0.7808], ["O", 0.1156, 0.5098, 0.8764], ["O", 0.9577, 0.4958, 0.6667], ["B", 0.0592, 0.7774, 0.8746], ["O", 0.034, 0.9864, 0.7024], ["O", 0.05, 0.7371, 0.6618], ["O", 0.7369, 0.0702, 0.8406], ["O", 0.7099, 0.7611, 0.6672], ["Ga", 0.7692, 0.9089, 0.845], ["B", 0.8845, 0.1998, 0.7083], ["B", 0.7374, 0.2185, 0.7632], ["O", 0.0141, 0.3989, 0.8085], ["O", 0.906, 0.5503, 0.726], ["O", 0.3878, 0.2017, 0.6249], ["O", 0.635, 0.282, 0.6253], ["O", 0.0706, 0.5228, 0.9633], ["B", 0.6185, 0.7565, 0.8926], ["O", 0.7186, 0.4686, 0.7598], ["B", 0.4166, 0.9605, 0.918], ["O", 0.0888, 0.2749, 0.8388], ["O", 0.1992, 0.8459, 0.8693], ["O", 0.9248, 0.0735, 0.9217], ["O", 0.1148, 0.169, 0.6676], ["O", 0.705, 0.2058, 0.6656], ["O", 0.4314, 0.5142, 0.67], ["B", 0.9244, 0.0745, 0.9507], ["O", 0.5468, 0.9761, 0.625], ["O", 0.8164, 0.7416, 0.6249], ["B", 0.4899, 0.4714, 0.6502], ["B", 0.9568, 0.017, 0.7206], ["O", 0.9945, 0.6392, 0.8816], ["O", 0.5944, 0.1742, 0.7614], ["B", 0.0979, 0.5287, 0.7975], ["O", 0.5717, 0.8724, 0.6668], ["Ga", 0.1174, 0.35, 0.8727], ["O", 0.6163, 0.1851, 0.8563], ["O", 0.3172, 0.1717, 0.9605], ["O", 0.5939, 0.8194, 0.9616], ["O", 0.5067, 0.6458, 0.9054], ["B", 0.7364, 0.7777, 0.639], ["O", 0.1784, 0.3775, 0.9621], ["O", 0.0423, 0.8304, 0.8135], ["O", 0.7816, 0.6221, 0.9623], ["B", 0.1924, 0.457, 0.6398], ["B", 0.5103, 0.122, 0.8373], ["Ga", 0.6669, 0.0302, 0.8032], ["B", 0.6538, 0.5446, 0.7556], ["O", 0.5404, 0.1557, 0.7007], ["O", 0.4987, 0.8717, 0.7988], ["O", 0.9786, 0.5919, 0.6211], ["B", 0.1785, 0.4993, 0.96], ["O", 0.4191, 0.9824, 0.8901], ["B", 0.6566, 0.5308, 0.9515], ["O", 0.6267, 0.7691, 0.8645], ["O", 0.8921, 0.9954, 0.8764], ["B", 0.4497, 0.5608, 0.6971], ["O", 0.7395, 0.1283, 0.7089], ["O", 0.5769, 0.0242, 0.9678], ["B", 0.8577, 0.7887, 0.7465], ["O", 0.5129, 0.4771, 0.7578], ["B", 0.4078, 0.4938, 0.7467], ["O", 0.9742, 0.9965, 0.963], ["B", 0.0307, 0.9457, 0.8127], ["Ga", 0.4789, 0.6485, 0.9417], ["O", 0.4797, 0.6467, 0.7991], ["B", 0.0049, 0.6822, 0.732], ["Ga", 0.1076, 0.7838, 0.7839], ["O", 0.9164, 0.4341, 0.906], ["O", 0.9555, 0.3306, 0.6978], ["O", 0.2417, 0.5887, 0.8016], ["O", 0.011, 0.0745, 0.6239], ["B", 0.9992, 0.609, 0.6493], ["O", 0.1645, 0.3232, 0.6275], ["B", 0.4271, 0.0851, 0.7175], ["B", 0.2057, 0.1744, 0.8935], ["O", 0.965, 0.9703, 0.8348], ["O", 0.8758, 0.1514, 0.9631], ["O", 0.0419, 0.5991, 0.7851], ["B", 0.5918, 0.9023, 0.6389], ["B", 0.5114, 0.2813, 0.6368], ["O", 0.5327, 0.5325, 0.9609], ["B", 0.8445, 0.9716, 0.9038], ["O", 0.2802, 0.1371, 0.9112], ["O", 0.225, 0.2044, 0.7584], ["B", 0.1342, 0.1668, 0.7807], ["O", 0.2053, 0.8805, 0.6254], ["B", 0.0141, 0.5299, 0.8874], ["O", 0.7849, 0.1475, 0.7779], ["B", 0.0655, 0.3095, 0.8132], ["B", 0.7246, 0.2381, 0.6386], ["B", 0.3306, 0.1744, 0.756], ["O", 0.8196, 0.2243, 0.8799], ["O", 0.827, 0.2376, 0.6235], ["O", 0.5552, 0.1437, 0.8095], ["O", 0.2575, 0.8897, 0.7626], ["B", 0.0176, 0.424, 0.677], ["O", 0.3559, 0.0047, 0.9373], ["B", 0.1376, 0.8649, 0.6498], ["B", 0.0954, 0.1833, 0.6401], ["O", 0.6986, 0.8612, 0.8085], ["B", 0.3466, 0.5852, 0.788], ["O", 0.5354, 0.3786, 0.6567], ["O", 0.4832, 0.8881, 0.9271], ["O", 0.2042, 0.2964, 0.8968], ["O", 0.7235, 0.6851, 0.7495], ["B", 0.6588, 0.1606, 0.692], ["O", 0.635, 0.4279, 0.933], ["O", 0.504, 0.5247, 0.6241], ["O", 0.3838, 0.4739, 0.7184], ["O", 0.953, 0.1369, 0.719], ["O", 0.9719, 0.7658, 0.7499], ["O", 0.1389, 0.739, 0.7237], ["O", 0.1418, 0.4445, 0.666], ["B", 0.7245, 0.16, 0.859], ["O", 0.6912, 0.2561, 0.9172], ["O", 0.3222, 0.5214, 0.7623], ["O", 0.5346, 0.7026, 0.7015], ["B", 0.51, 0.1608, 0.7831], ["O", 0.376, 0.0348, 0.8441], ["O", 0.3715, 0.1575, 0.7303], ["O", 0.2494, 0.5712, 0.6237], ["O", 0.8295, 0.3394, 0.7497], ["B", 0.6845, 0.3376, 0.9387], ["B", 0.5537, 0.7868, 0.8028], ["O", 0.1434, 0.0875, 0.8711], ["O", 0.7217, 0.856, 0.9105], ["O", 0.3178, 0.6258, 0.9606], ["B", 0.1028, 0.0455, 0.678], ["B", 0.2516, 0.858, 0.7351], ["O", 0.0981, 0.2595, 0.7898], ["B", 0.8078, 0.3049, 0.9013], ["O", 0.7181, 0.3214, 0.9649], ["O", 0.8798, 0.918, 0.7404], ["B", 0.818, 0.4544, 0.7455], ["B", 0.554, 0.9165, 0.952], ["O", 0.0813, 0.0323, 0.79], ["O", 0.9809, 0.8399, 0.8745], ["B", 0.0105, 0.9753, 0.8656], ["B", 0.3163, 0.1078, 0.9363], ["O", 0.6685, 0.8449, 0.6248], ["B", 0.6064, 0.7807, 0.6789], ["O", 0.1629, 0.9851, 0.6634]]}, "definitions": "The barrier for holes is the channel's valence edge less the insulator's, and that for electrons is the insulator's conduction edge less the channel's. By our own rule, the glass's valence edge passes over one filled level for every 20 anions, which in oxides usually puts it 0.2 to 0.7 eV under the highest, and with nitrogen can put it further. Its conduction edge passes over up to as many empty levels that are spread over fewer than ten atoms.", "run_times": ["r²SCAN and HSE06 on the channel's crystal (4 atoms): 11 s on 16 vCPUs (Intel Xeon).", "melt, quench and vibrations of the glass with PET-MAD, 6 runs (130 atoms): 2,469 to 3,295 s each on 4 vCPUs (AMD EPYC).", "r²SCAN relaxation of the glass in the DFT code, 6 runs (130 atoms): 175 to 1,091 s each on 16 vCPUs (AMD EPYC, Intel Xeon).", "levels of the glass in the DFT code, once with HSE06 and twice with dielectric-dependent PBE0, 6 runs (130 atoms): 273 to 951 s each on 16 vCPUs (AMD EPYC, Intel Xeon).", "melt and quench of the insulator on the channel with PET-MAD, 10 runs (312 atoms): 1,441 to 2,166 s each on 16 vCPUs (AMD EPYC).", "r²SCAN relaxation of the stack in the DFT code, 10 runs (402 atoms): 450 to 1,571 s each on 16 vCPUs (AMD EPYC, Intel Xeon)."]}